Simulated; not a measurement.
{"formula": "Ba2MgIn2", "space_group": "C2/m", "property": "electric field gradients and quadrupole couplings", "method": {"name": "r²SCAN", "program": "dft", "known_error": "In our tests on 74 crystals, 83 quadrupole couplings of various elements lay typically 10% from the measured ones, and within 25% four times in five, though small ones can be far off."}, "notes": ["The gradients are for atoms at rest. Vzz is the tensor's principal value of largest size. A coupling is the size of eQVzz/h, for the isotope's tabulated quadrupole moment Q (Stone, IAEA, INDC(NDS)-0833, 2021). A site's number counts its element's sites in the structure's order.", "Spin–orbit coupling is left out, which can move the gradients at and beside In. In our tests it moved some heavy elements' by next to nothing, and Bi's in Bi₂Se₃ by over half."], "caution": "Some of these results are doubtful; see the notes after them.", "values": {"sites": {"Ba1": {"Vzz_1e21_V_per_m2": 3.92, "asymmetry": 0.52, "isotope": "137Ba", "quadrupole_coupling_size_MHz": 22.4, "highest_NQR_line_MHz": 11.7}, "Ba2": {"Vzz_1e21_V_per_m2": 8.14, "asymmetry": 0.06, "isotope": "137Ba", "quadrupole_coupling_size_MHz": 46.4, "highest_NQR_line_MHz": 23.2}, "Mg": {"Vzz_1e21_V_per_m2": 0.52, "asymmetry": 0.53, "isotope": "25Mg", "quadrupole_coupling_size_MHz": 2.49, "highest_NQR_line_MHz": 0.711}, "In1": {"Vzz_1e21_V_per_m2": 2.88, "asymmetry": 0.95, "Vzz_axis": "towards a neighbouring Mg", "isotope": "115In", "quadrupole_coupling_size_MHz": 53.8, "highest_NQR_line_MHz": 8.28}, "In2": {"Vzz_1e21_V_per_m2": 8.65, "asymmetry": 0.52, "Vzz_axis": "at 71° to its shortest bond (to In)", "isotope": "115In", "quadrupole_coupling_size_MHz": 161, "highest_NQR_line_MHz": 26.3}}}, "structure": {"cell": {"a": 12.191, "b": 5.38, "c": 12.513, "beta": 116.91}, "sites": [["Ba", "4i", 0.0876, 0, 0.3865], ["Ba", "4i", 0.3155, 0, 0.8292], ["Mg", "4i", 0.3604, 0, 0.1383], ["In", "4i", 0.0798, 0, 0.941], ["In", "4i", 0.3876, 0, 0.3902]], "relaxed_in": "r²SCAN", "starting_structure": "a calculated one from the Alexandria database"}, "ground_state": {"method": "r²SCAN", "program": "dft", "energy_above_hull_meV_per_atom": 35, "magnetic_order": "none"}, "notes_on_the_results": {"notes": ["By Löwdin's projections, In1's p orbital along the axis of Vzz holds 0.89 electrons, and the two across it 0.89 each on average; In2's p orbital along the axis of Vzz holds 0.78 electrons, and the two across it 0.85 each on average. These counts move charge from anions to cations, so they compare only between sites with like neighbours, and to about 0.03 electron. In our tests an imbalance of under 0.2 electron followed the gradient poorly.", "At Ba1, Ba2 and Mg, a coarser mesh of k-points may change the gradient by up to a quarter, or by 0.04 × 10²¹ V/m² where it is small.", "Where the asymmetry is near 1, Vzz's sign and axis say little."]}, "run_times": {"this_property": ["r²SCAN single point with electric field gradients, 2 runs (10 atoms): 37 s (540 k-points) and 39 s (1,200 k-points) on 16 vCPUs (AMD EPYC).", "r²SCAN single point (10 atoms, 288 k-points): 19 s on 16 vCPUs (AMD EPYC).", "Together these used 25 vCPU-minutes."]}}